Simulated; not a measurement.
{"formula": "PbTiO3", "space_group": "P4mm", "property": "spontaneous polarisation and its reversal", "method": {"name": "r²SCAN, by the Berry phase along a path from a relaxed non-polar structure, at 0 K", "program": "The DFT code, with our own scripts for that structure, the path, the branch and the barrier", "known_error": "In our tests on 22 ferroelectric phases, the polarisation at 0 K was typically 28% from the one measured at finite temperature and usually too high, by half or more in all five with barriers under 5 meV per atom. At worst it was 6.6 times the measured one in SrBi₂Ta₂O₉ and 3.5 times in Sn₂P₂S₆, or 1.9 and 2.3 times other published values, which we took up only after seeing those misses. No measurement tests the barrier or the field."}, "notes": ["The polarisation is the change from the reference, a non-polar structure halfway to the reversed crystal, on the one branch that the Berry phase follows over 6 points of a path from there to the crystal, which are interpolated and not relaxed. It is the charge that this route carries, and one that moves other atoms, or turns whole molecules, can give another size or the opposite sign.", "The reference was relaxed with its symmetry held, and is given with its own axes, origin and order of sites.", "The shifts of the crystal's sites run from the reference to the crystal, and are measured from the mean of the O atoms.", "The reference is the top of the path. Another route could be easier.", "The ideal field comes from the path's steepest slope of the energy against the polarisation, with the whole crystal turning over at once. Real crystals switch at far lower fields, by moving the walls between domains, if they don't break down first.", "Where a cation has a lone pair, as Pb, Bi and Sn can, r²SCAN can greatly overstate the polar distortion, as it did in PbTiO₃ and Sn₂P₂S₆.", "The values leave out spin–orbit coupling.", "The remaining notes are on the crystal's structure and ground state.", "The gap in r²SCAN is typically 20 to 30% too narrow, by our tests."], "caution": "The crystal's structure or ground state is in some doubt; see the notes after the results.", "values": {"spontaneous_polarisation_μC_per_cm2": 117, "switching_barrier_upper_bound_meV_per_atom": 29.7, "polar_well_depth_upper_bound_meV_per_atom": 29.7, "ideal_switching_field_upper_bound_MV_per_cm": 4.4, "its_components_along_the_axes_μC_per_cm2": {"c": 117}, "quanta_between_branches_μC_per_cm2": {"c": 109}, "shifts_along_the_polarisation_Å": {"Pb": 0.69, "Ti": 0.47, "O1": -0.03, "O2": 0.01}, "reference_band_gap_eV": 1.92, "reference_energy_above_the_crystal_meV_per_atom": 29.7, "reference_structure": {"space_group": "Pm-3m", "cell": {"a": 3.935}, "sites": [["Pb", "1a", 0, 0, 0], ["Ti", "1b", 0.5, 0.5, 0.5], ["O", "3c", 0, 0.5, 0.5]]}}, "measured": ["The measured spontaneous polarisation is 75 μC/cm², along c (quoted by Zhang, thesis, 2018).", "Measured: spontaneous polarisation 75 μC/cm² (single crystal, 298 K, approximate).", "Measured: spontaneous polarisation 75 μC/cm² (perovskite, 298 K)."], "structure": {"cell": {"a": 3.842, "c": 4.486}, "sites": [["Pb", "1a", 0, 0, 0], ["Ti", "1b", 0.5, 0.5, 0.4515], ["O", "1b", 0.5, 0.5, 0.8396], ["O", "2c", 0.5, 0, 0.3486]], "relaxed_in": "r²SCAN", "starting_structure": "a measured one from the Crystallography Open Database"}, "ground_state": {"method": "r²SCAN", "program": "dft", "energy_above_hull_meV_per_atom": 0, "magnetic_order": "none"}, "notes_on_the_results": {"notes": ["The path has a gap at every point that was calculated.", "The remaining notes are on the crystal's structure and ground state.", "Its cell's c ends 8% longer than in the measured structure from which it began, which is beyond the usual error."]}, "run_times": {"this_property": ["r²SCAN relaxation, 2 runs (5 atoms): 15 s (128 k-points, 3 steps) and 51 s (150 k-points, 9 steps) on 4 vCPUs (Intel Xeon).", "r²SCAN single point (5 atoms, 686 k-points): 8 s on 4 vCPUs (Intel Xeon).", "r²SCAN single point with band energies, 2 runs (5 atoms, 128 k-points): 4 s (bands at 6 k-points) and 6 s (bands at 45 k-points) on 4 vCPUs (Intel Xeon).", "r²SCAN single point with Berry-phase polarisation, 6 runs (5 atoms, 9×9×9 k-mesh): 17 to 30 s each on 4 vCPUs (Intel Xeon), summing to 2.7 min.", "Together these used 16 vCPU-minutes."]}}